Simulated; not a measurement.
{"formula": "Bi2MoO6", "space_group": "P2_1/c", "property": "relaxed structure and ground state", "method": {"name": "PBE+D3", "program": "dft", "in_general": "The crystal is relaxed with density functional theory in a plane-wave PAW code, using PBE+D3, with spin. That is PBE, a GGA functional, with the D3(BJ) correction for dispersion forces. DFT starts from a learned potential's guess (PET-MAD or PET-OMat) where that lies near the starting structure, and from the starting structure too where the guess goes far. A few collinear magnetic orders are tried wherever a moment survives, and the relaxation keeps the starting symmetry unless such an order lowers it. All this is at 0 K, for perfectly ordered crystals, without zero-point energy, spin–orbit coupling or a Hubbard U.", "caveats": ["Spin–orbit coupling, which is left out, may narrow this gap. In our tests on 266 insulators with bismuth, pooled over methods from PBE and r²SCAN to hybrids and G₀W₀, it took 0.45 eV off the gap in the median, and up to 1.7."]}, "caution": "Some of these results are doubtful; see the notes after them.", "values": {"volume_Å3_per_atom": 15.11, "density_g_per_cm3": 7.45, "formation_energy_eV_per_atom": -1.672, "band_gap_eV": 2.32, "least_direct_gap_eV": 2.32, "magnetic_order": "none"}, "structure": {"cell": {"a": 17.286, "b": 22.579, "c": 5.576, "beta": 90.32}, "sites": [["Bi", "4e", 0.0728, 0.1926, 0.0161], ["Bi", "4e", 0.089, 0.6912, 0.0547], ["Bi", "4e", 0.0905, 0.5686, 0.4952], ["Bi", "4e", 0.242, 0.569, 0.996], ["Bi", "4e", 0.2427, 0.195, 0.4928], ["Bi", "4e", 0.2434, 0.6886, 0.5472], ["Bi", "4e", 0.4072, 0.694, 0.9914], ["Bi", "4e", 0.4126, 0.0645, 0.5003], ["Mo", "4e", 0.0843, 0.067, 0.497], ["Mo", "4e", 0.2649, 0.0622, 0.0004], ["Mo", "4e", 0.4149, 0.1825, 0.0098], ["Mo", "4e", 0.4209, 0.5567, 0.5117], ["O", "4e", 0.0141, 0.0953, 0.6984], ["O", "4e", 0.011, 0.2529, 0.259], ["O", "4e", 0.0354, 0.0367, 0.2494], ["O", "4e", 0.0396, 0.6515, 0.3926], ["O", "4e", 0.1376, 0.0086, 0.6318], ["O", "4e", 0.1395, 0.1312, 0.3982], ["O", "4e", 0.1619, 0.616, 0.7579], ["O", "4e", 0.1685, 0.7489, 0.2596], ["O", "4e", 0.1774, 0.6168, 0.2607], ["O", "4e", 0.179, 0.2483, 0.7476], ["O", "4e", 0.2039, 0.0091, 0.1296], ["O", "4e", 0.2058, 0.1162, 0.8703], ["O", "4e", 0.3036, 0.6482, 0.8917], ["O", "4e", 0.3143, 0.1005, 0.2489], ["O", "4e", 0.318, 0.0261, 0.7583], ["O", "4e", 0.3395, 0.2279, 0.1276], ["O", "4e", 0.3483, 0.7408, 0.2705], ["O", "4e", 0.3555, 0.6047, 0.3695], ["O", "4e", 0.3669, 0.5104, 0.7152], ["O", "4e", 0.3701, 0.1396, 0.7727], ["O", "4e", 0.4608, 0.143, 0.2518], ["O", "4e", 0.474, 0.5206, 0.2717], ["O", "4e", 0.4801, 0.6009, 0.7011], ["O", "4e", 0.4863, 0.2271, 0.8796]], "relaxed_in": "PBE+D3", "starting_structure": "a measured one from the Crystallography Open Database", "before_relaxation": {"space_group": "P2_1/c", "cell": {"a": 17.244, "b": 22.429, "c": 5.586, "beta": 90.49}, "sites": [["Bi", "4e", 0.0728, 0.1925, 0.0183], ["Bi", "4e", 0.0895, 0.6906, 0.0668], ["Bi", "4e", 0.0912, 0.5691, 0.4962], ["Bi", "4e", 0.2421, 0.5694, 0.9992], ["Bi", "4e", 0.2432, 0.1954, 0.4969], ["Bi", "4e", 0.2439, 0.6887, 0.563], ["Bi", "4e", 0.4067, 0.6938, 0.9903], ["Bi", "4e", 0.4111, 0.0641, 0.4994], ["Mo", "4e", 0.0837, 0.0686, 0.4985], ["Mo", "4e", 0.2672, 0.0616, 0.0025], ["Mo", "4e", 0.4161, 0.1829, 0.0125], ["Mo", "4e", 0.4179, 0.5567, 0.5033], ["O", "4e", 0.0128, 0.0942, 0.7], ["O", "4e", 0.0151, 0.2485, 0.276], ["O", "4e", 0.0359, 0.0424, 0.246], ["O", "4e", 0.0439, 0.6556, 0.411], ["O", "4e", 0.1361, 0.0092, 0.62], ["O", "4e", 0.1364, 0.134, 0.411], ["O", "4e", 0.1659, 0.6149, 0.749], ["O", "4e", 0.1684, 0.7495, 0.258], ["O", "4e", 0.172, 0.6158, 0.252], ["O", "4e", 0.1813, 0.2485, 0.748], ["O", "4e", 0.2039, 0.0088, 0.122], ["O", "4e", 0.2088, 0.1157, 0.871], ["O", "4e", 0.2982, 0.652, 0.904], ["O", "4e", 0.3129, 0.0991, 0.259], ["O", "4e", 0.3198, 0.0256, 0.76], ["O", "4e", 0.3415, 0.2281, 0.128], ["O", "4e", 0.3498, 0.7453, 0.253], ["O", "4e", 0.3515, 0.6045, 0.366], ["O", "4e", 0.3659, 0.5092, 0.709], ["O", "4e", 0.3733, 0.1375, 0.781], ["O", "4e", 0.4604, 0.1445, 0.253], ["O", "4e", 0.472, 0.5223, 0.269], ["O", "4e", 0.4753, 0.6016, 0.689], ["O", "4e", 0.4882, 0.2275, 0.883]]}}, "measured": ["The calculation began from the structure of COD 1525625 (Begue et al., Solid State Sciences, 2000)."], "notes_on_the_results": {"notes": ["Relaxed Bi₂MoO₆: space group P2_1/c, 144 atoms in the primitive cell, 15.11 Å³ per atom, 7.45 g/cm³", "Neighbours: Bi1 and Bi4 have 8 O (3 at 2.15 to 2.22 and 5 at 2.61 to 3.00 Å). Bi2 has 7 O at 2.21 to 2.76 Å [1 more O at 3.14 Å]. Bi3 has 8 O (3 at 2.14 to 2.27 and 5 at 2.57 to 2.93 Å). Bi5 has 8 O at 2.17 to 2.97 Å. Bi6 has 8 O at 2.26 to 2.89 Å. Bi7 has 7 O (3 at 2.14 to 2.17 and 4 at 2.66 to 2.94 Å) [BiO₃ trigonal pyramid; 1 more O at 3.05 Å]. Bi8 has 8 O at 2.34 to 2.67 Å. Mo1, Mo2, Mo3 and Mo4 have 4 O at 1.74 to 1.84 Å [MoO₄ tetrahedron, angles 104 to 122°]. O1, O6, O14, O15, O19, O20, O21 and O23 have 1 Mo at 1.77 to 1.84 Å and 2 Bi (1 at 2.34 to 2.62 and 1 at 2.79 to 3.00 Å). O2 has 4 Bi (3 at 2.17 to 2.46 and 1 at 2.76 Å). O3, O5, O11, O12, O18, O22 and O24 have 1 Mo at 1.74 to 1.82 Å and 2 Bi at 2.63 to 2.99 Å. O4 and O13 have 3 Bi at 2.14 to 2.36 Å. O7 and O10 have 4 Bi (2 at 2.17 to 2.19 and 2 at 2.46 to 2.69 Å, the nearest two 119 to 121° apart). O8 and O9 have 4 Bi at 2.15 to 2.54 Å. O16 has 1 Mo at 1.79 Å and 2 Bi at 2.53 and 2.74 Å. O17 has 4 Bi (2 at 2.14 to 2.17 and 2 at 2.66 to 2.71 Å, the nearest two 122° apart). The shortest Bi–Bi distance is 3.68 Å, Mo–Mo 3.75 Å and Bi–Mo 3.77 Å.", "Formation energy: −1.672 eV per atom, from rhombohedral Bi (space group R-3m), bcc Mo (space group Im-3m) and O₂ molecules.", "D3's coefficients for Mo aren't steady in this crystal. As its lengths go from 85% to 102%, their change moves D3's energy by 32 meV per atom, by the program s-dftd3. In our tests of HSE06+D3, crystals in which it moved by over 8 meV per atom typically came out 2% larger in volume than in r²SCAN+rVV10, and others 3% smaller. So this cell and its energy may be false.", "Magnetism: no moments survive from a start with parallel spins.", "Band gap (PBE+D3): 2.32 eV, direct, at a point near k = (0.08, 0, 0.47). The conduction bands are as low at the zone-boundary point k = (0, 0.5, 0.5), to within 0.01 eV. Spin–orbit coupling, which is left out, may narrow this gap. In our tests on 266 insulators with bismuth, pooled over methods from PBE and r²SCAN to hybrids and G₀W₀, it took 0.45 eV off the gap in the median, and up to 1.7. Here k is in the reciprocal axes of the conventional cell."], "on_the_method": {"caveats": ["D3's coefficients for Mo aren't steady in this crystal. As its lengths go from 85% to 102%, their change moves D3's energy by 32 meV per atom, by the program s-dftd3. In our tests of HSE06+D3, crystals in which it moved by over 8 meV per atom typically came out 2% larger in volume than in r²SCAN+rVV10, and others 3% smaller. So this cell and its energy may be false.", "D3's coefficients change steeply with this crystal's size, which may have given it a false cell, energy, modulus or magnetic order."]}}, "run_times": {"this_calculation": ["The learned potential PET-MAD, first guess at the structure, which DFT may not use (144 atoms): 48 s on 4 vCPUs (AMD EPYC).", "PBE+D3 single point (144 atoms, 6 k-points, spin-polarised): 86 s on 16 vCPUs (Intel Xeon).", "PBE+D3 relaxation, 2 runs (144 atoms): 3.4 min (6 k-points, 12 steps) and 5.8 min (28 k-points, 2 steps) on 16 vCPUs (Intel Xeon).", "PBE+D3 single point with band energies, 5 runs (144 atoms, 6 k-points): from 54 s (bands at 14 k-points) to 3.8 min (bands at 16 k-points) on 16 vCPUs, summing to 11 min.", "s-dftd3, D3 dispersion energies at several volumes (144 atoms): 2 s on 4 vCPUs (AMD EPYC).", "Together these used 5.8 vCPU-hours."]}}